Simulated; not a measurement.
{"formula": "Cd4ZnO5", "space_group": "R3m", "property": "Pockels effect", "method": {"name": "r²SCAN perturbation theory for χ⁽²⁾, the Raman tensors, the Born charges and the vibrations at Γ, in a clamped cell at 0 K and at low optical frequency", "program": "The DFT code, with our own scripts for combining those by Veithen, Gonze and Ghosez's formula", "known_error": "The error of these figures isn't known, since our tests against measurement counted no such run."}, "notes": ["r²SCAN can make the gap of an oxide of Zn far too narrow and the electrons' response too large, as in our tests it made ZnO's d₃₃ three times what Zu et al. (arXiv:2304.14532) measured.", "The remaining notes are on the crystal's structure and ground state.", "The gap of an oxide of Zn, Cd, In or tetravalent Sn in r²SCAN is often half the real one."], "caution": "Some of these results are doubtful; see the notes after them.", "values": {"largest_r_pm_per_V": null, "largest_n3r_pm_per_V": null, "largest_n3r_over_the_permittivity_along_the_field_pm_per_V": null}, "structure": {"cell": {"a": 3.489, "c": 43.648}, "sites": [["Cd", "3a", 0, 0, 0], ["Cd", "3a", 0, 0, 0.1951], ["Cd", "3a", 0, 0, 0.4025], ["Cd", "3a", 0, 0, 0.5975], ["Zn", "3a", 0, 0, 0.7985], ["O", "3a", 0, 0, 0.0499], ["O", "3a", 0, 0, 0.245], ["O", "3a", 0, 0, 0.4529], ["O", "3a", 0, 0, 0.6475], ["O", "3a", 0, 0, 0.8428]], "relaxed_in": "r²SCAN", "starting_structure": "a calculated one from the Alexandria database"}, "ground_state": {"method": "r²SCAN", "program": "dft", "energy_above_hull_meV_per_atom": 110, "magnetic_order": "none"}, "notes_on_the_results": {"notes": ["This run failed a check, so its figures are only in these notes, as calculated, and aren't given as values. In r²SCAN the gap is only 0.13 eV, under our limit of 0.3 eV, below which a response of third order may be far off. In r²SCAN the least direct gap is only 0.13 eV, under our limit of 0.7 eV, below which a response of third order depends strongly on the gap, and may not be converged. In r²SCAN the least direct gap is only 0.13 eV, under our limit of 0.3 eV, below which the response to a field may not be converged.", "The electrons' response keeps r²SCAN's own gap, which is about 0.1 eV on its k-mesh, though a mesh can miss the band edges. The cell is clamped, as above its acoustic resonances, so the part that a piezoelectric strain adds is left out.", "r in pm/V, with its electrons' and its ions' parts in brackets, and x along a and z along c: r₃₃ = +39.3 (+37.4, +1.95), r₁₃ = +26.3 (+16.9, +9.36), r₅₁ = +24.0 (+18.2, +5.85), r₂₂ = −17.4 (−27.6, +10.2), and symmetry gives the rest.", "The largest coefficient for any polarisation of the light and direction of the field is 46.4 pm/V, for light polarised at θ = 48° from z and φ = 30° from x, and a field at θ = 46° from z and φ = 30° from x. The clamped permittivity along that field is 14.1.", "Of that coefficient, taken as positive, the electrons give +42.1 pm/V and the ions +4.32. The ions' largest parts come from the vibrations at 373 cm⁻¹ (+4.09 pm/V, with its kinetic energy 86% on O) and 262 cm⁻¹ (+0.68 pm/V, with 84% on O and 15% on Zn).", "The electrons' refractive index n at low frequency is 2.955 for light polarised across c and 2.851 along it. A field E changes the refractive index n by −n³rE/2.", "The product n³r reaches 1144 pm/V, for about the same light and field as r.", "The ratio of n³r to the clamped permittivity along the field reaches 82.1 pm/V, for about the same light and field as r."]}, "run_times": {"this_property": ["r²SCAN DFPT Raman tensors and χ⁽²⁾ with their ground state (10 atoms, 100 k-points, 3,125-point k-mesh for the density and further k-points of its own for the field's response): 17 min on 16 vCPUs (AMD EPYC).", "r²SCAN DFPT Γ-point phonons, permittivity and Born charges with their ground state (10 atoms, 242 k-points, 3,872-point k-mesh for the density and further k-points of its own for the field's response): 4.4 min on 16 vCPUs (Intel Xeon).", "Together these used 5.8 vCPU-hours."]}}